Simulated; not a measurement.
{"formula": "La4Bi3", "space_group": "I-43d", "property": "pair of antisites", "of": {"defect": "Bi and La on each other's sites", "charge": 0}, "method": {"name": "r²SCAN+rVV10 supercell, relaxed in a fixed cell", "program": "dft", "known_error": "It wasn't checked against measurement; in our tests larger cells changed it by up to 0.52 eV, and may change it by more where the two atoms aren't neighbours or leave their sites."}, "notes": ["Two nearby atoms of unlike elements, from among Bi and La, were exchanged in a ferromagnetic supercell of 56 atoms that repeats every 13.9 Å, and all atoms were relaxed in the fixed cell.", "The values leave out spin–orbit coupling."], "caution": "The crystal's structure or ground state is in some doubt; see the notes after the results.", "values": {"energy_to_exchange_two_nearby_atoms_eV": 3.93}, "structure": {"cell": {"a": 9.86}, "sites": [["La", "16c", 0.0707, 0.0707, 0.0707], ["Bi", "12a", 0.375, 0, 0.25]], "relaxed_in": "r²SCAN+rVV10", "starting_structure": "a calculated one from the Materials Project"}, "ground_state": {"method": "r²SCAN+rVV10", "program": "dft", "energy_above_hull_meV_per_atom": 16, "magnetic_order": "ferromagnetic"}, "notes_on_the_results": {"notes": ["The cheapest pair is Bi–La (3.28 Å), whose exchange takes 3.93 eV.", "The mean distance to the atoms that were nearest to each site goes from 3.42 to 3.47 Å with La on Bi's site (7 La and 1 Bi, which end at 2.88 to 4.32 Å) and from 3.42 to 3.95 Å with Bi on La's site (1 La and 5 Bi, which end at 3.09 to 4.79 Å). Those atoms are each site's nearest before the swap, and needn't be so afterwards. The distances that shorten by 0.4 Å or more, to under 3.6 Å, are 1 La–La from 3.28 to 2.88 Å, 2 Bi–La from 3.80 to 3.34 Å and 3 Bi–La from 4.67 to 3.50 Å. In all, 1 Bi and 2 La move by 0.7 to 1.4 Å.", "It changes the crystal's net moment by −10.52 μB.", "One La lies 7.1 Å away, about as far as the supercell reaches, yet its bond to one Bi, which is 6.8 Å from the defect, goes from 3.55 to 3.44 Å. So the distortion may be that of the defect and its copies together, and a lone one's may differ. A learned potential (PET-OMat) gave DFT its first guesses, and found no other low minimum by pushing the atoms around this pair, leaving aside any in which it goes back. Also relaxed: Bi–La (3.55 Å), 0.25 eV higher. That comparison is only on the relaxation's coarser k-points.", "The remaining notes are on the crystal's structure and ground state.", "DFT often gives a metal weak moments that the real one lacks, so this one's may not be real."]}, "run_times": {"this_property": ["The learned potential PET-OMat, relaxations of a supercell with an antisite pair (56 atoms, 2 defect positions): 33 s on 16 vCPUs (Intel Xeon).", "r²SCAN+rVV10 relaxation in a fixed cell, 3 runs (56 atoms, 2×2×2 k-mesh, spin-polarised): from 3.9 min (5 steps) to 23 min (11 steps) on 16 vCPUs (Intel Xeon), summing to 35 min.", "r²SCAN+rVV10 single point (14 atoms, 500 k-points, spin-polarised): 56 s on 16 vCPUs (Intel Xeon).", "r²SCAN+rVV10 single point (14 atoms, 32 k-points, spin-polarised): 82 s on 4 vCPUs (Intel Xeon).", "r²SCAN+rVV10 single point (56 atoms, 5×5×5 k-mesh, spin-polarised): 32 min on 32 vCPUs (Intel Xeon).", "Together these used 27 vCPU-hours.", "Its runs, timed or not, include those on the perfect crystal."]}}